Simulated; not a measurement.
{"formula": "BaCd2As2", "space_group": "P-3m1", "property": "point defect", "of": {"defect": "As vacancy"}, "method": {"name": "r²SCAN+rVV10 supercell at one k-point, searched from several starting structures in PBEsol, corrected for its size, and set against HSE06's band edges", "program": "VASP 6.6.1, with our DFT code for the band edges and the permittivity, and pydefect 0.10.1 for the correction", "known_error": "Seven anion vacancies' levels were 0.6 eV from measured ones on average; formation energies were 0.5 eV off for Schottky and Frenkel pairs, nearly all in halides, and a like calculation of neutral oxygen vacancies was 0.8 eV off."}, "notes": ["Charges from +3 to +1 were calculated, in a supercell of 50 atoms whose images lie 11.0 Å apart. There, at one mean-value k-point, away from Γ, VASP relaxed six defect structures with PBEsol, and then, with r²SCAN+rVV10, the best at each charge that the defect held. A relaxation stops, often at its first step in the second functional, once it is predicted to gain under 4 meV more in the first or 8 meV in the second, and that gain is counted. One that runs out of steps may have up to 50 meV left. The size correction (after Kumagai and Oba) uses a static permittivity of 19 to 23 by axis."], "caution": "Some of these results are doubtful; see the notes after them.", "structure": {"cell": {"a": 4.521, "c": 7.688}, "sites": [["Ba", "1a", 0, 0, 0], ["Cd", "2d", "1/3", "2/3", 0.3708], ["As", "2d", "1/3", "2/3", 0.7367]], "relaxed_in": "r²SCAN+rVV10", "starting_structure": "a calculated one from the Materials Project"}, "values": {"host_band_gap_eV": 0.98, "stable_charges": [1, 0], "further_charges_may_be_stable": true, "transition_levels": [{"charges": "+1/0", "above_valence_band_eV": 0.98, "below_conduction_band_eV": 0.01, "kind": "shallow donor"}], "formation_energy_with_fermi_level_at_valence_band_top_eV": {"+2": 1.42, "+1": 0.93, "0": 1.91}, "formation_energy_with_fermi_level_in_mid_gap_eV": 1.42, "growth_for_these_energies": {"favours_the_defect": "most", "chemical_potentials_from_elements_at_0_K_eV": {"As": -1.02}, "in_equilibrium_with": ["solid BaCd₁₁ from the Materials Project", "solid Ba₂CdAs₂ from the Materials Project"]}, "opposite_growth": {"chemical_potentials_from_elements_at_0_K_eV": {"As": 0.0}, "in_equilibrium_with": ["elemental As"], "adds_to_formation_energy_eV": 1.02}}, "ground_state": {"method": "r²SCAN+rVV10", "program": "our DFT code", "energy_above_hull_meV_per_atom": 0, "magnetic_order": "none"}, "notes_on_the_results": {"notes": ["Aligned by the mean electrostatic potential, HSE06's valence-band top lies 0.16 eV below r²SCAN+rVV10's, and its conduction-band bottom 0.15 eV above r²SCAN+rVV10's, whose gap is 0.68 eV with the supercell's settings. Unless it is said below, a deep level stays put while those edges move, so its depth changes by that edge's shift.", "The level (+1/0) is shallow: no supercell had that charge, and a hydrogen-like model with a calculated band mass of 0.12 free-electron masses binds it by under 0.01 eV.", "At a charge of +1, its 4 nearest Cd (at first 2.74 to 2.81 Å away) move by up to 0.4 Å inwards, and its 3 nearest Ba (at first 3.30 Å away) move about 0.05 Å outwards.", "No run was made at a charge of 0, so a deeper state there isn't ruled out. No run was made at a negative charge, since the search stops where PBEsol shows no level of the defect's own for more electrons, so such a state isn't ruled out.", "These numbers aren't settled, and are only for information. With the Fermi level at the valence-band top, the formation energy came out at 1.88 eV at a charge of +3.", "At a charge of +2, where it isn't stable, the last carriers may be the band's own, which only so small a cell holds near the defect.", "The remaining notes are on the crystal's structure and ground state.", "Learned potentials relaxed some other structures of this formula and put them higher, and DFT didn't calculate them, so one may still be lower.", "At its size, the gap in r²SCAN+rVV10 is typically 20 to 40% too narrow, by our tests, and can be under half the real one."]}, "run_times": {"this_property": ["Our DFT code, r²SCAN single point, 2 runs (5 atoms): 4 s (75 k-points) and 6 s (320 k-points) on 4 vCPUs (AMD EPYC).", "Our DFT code, r²SCAN single point with band energies, 5 runs (5 atoms, 196 k-points): from 5 s (bands at 6 k-points) to 11 s (bands at 118 k-points) on 4 vCPUs (AMD EPYC), summing to 35 s.", "Our DFT code, HSE06 single point with band energies (5 atoms, 144 k-points, bands at 1 k-point): 22 s on 16 vCPUs (AMD EPYC).", "Our DFT code, r²SCAN single point with band energies (5 atoms, 196 k-points, bands at 4 k-points): 13 s on 4 vCPUs (Intel Xeon).", "Our DFT code, r²SCAN DFPT Γ-point phonons, permittivity and Born charges with their ground state (5 atoms, 320 k-points, 845-point k-mesh for the density and further k-points of its own for the field's response): 42 s on 16 vCPUs (AMD EPYC).", "pydefect, finite-size charge corrections, 9 runs: 2 to 3 s each on 4 vCPUs, summing to 22 s.", "Its runs, timed or not, include those on the perfect crystal, and any on an element, but not those behind its hull of competing phases."]}}